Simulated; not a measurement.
{"formula": "Li3AgPu2Se6", "space_group": "C2/m", "property": "altermagnetism and spin splitting", "method": {"name": "r²SCAN", "program": "dft", "known_error": "Its classing of a given order agreed with a second analysis for all 137 antiferromagnets in our tests, so it is as sure as the calculated order and structure."}, "notes": ["These values belong to the calculated collinear order, which may well not be the real one, and another order would have others.", "The values leave out spin–orbit coupling.", "The remaining notes are on the crystal's structure and ground state.", "A partly filled 5f shell has several states in r²SCAN, and a calculation can end in one that is up to 0.1 eV per atom above the lowest, with another gap and another ranking of the magnetic orders.", "The moments on plutonium are the spins alone, without the orbital moment, which opposes the spin and is usually as large or larger. The real moments on plutonium, and their order, may be quite different, or they may vanish. With five 5f electrons plutonium's real moment is about 1 μB at most, and with six it is zero, so a larger spin here doesn't mean a larger real moment.", "r²SCAN puts the filled 5f levels of plutonium too high and the empty ones too low, so the real gap may be much wider than r²SCAN's.", "r²SCAN can choose the wrong magnetic order, or give one to a crystal that really has none."], "caution": "The crystal's structure or ground state is in some doubt; see the notes after the results.", "values": {"is_altermagnet": false, "largest_spin_moment_within_a_sphere_μB": 4.27}, "structure": {"cell": {"a": 6.962, "b": 12.21, "c": 6.872, "beta": 110.17}, "sites": [["Li", "2a", 0, 0, 0], ["Li", "4g", 0, 0.3362, 0], ["Ag", "2d", 0, 0.5, 0.5], ["Pu", "4h", 0, 0.1659, 0.5], ["Se", "4i", 0.241, 0, 0.7592], ["Se", "8j", 0.2459, 0.1713, 0.249]], "relaxed_in": "r²SCAN", "starting_structure": "a calculated one from the Alexandria database"}, "ground_state": {"method": "r²SCAN", "program": "dft", "energy_above_hull_meV_per_atom": 26, "magnetic_order": "antiferromagnetic"}, "notes_on_the_results": {"notes": ["In the calculated order, spins are parallel out to 4.04 Å, and opposed in all of the Pu–Pu pairs at 6.87 Å and in none at 6.96 Å. The real crystal's pattern can be another.", "It isn't an altermagnet, since a translation takes one spin's atoms to the other's, which makes the two spins' bands the same at every k-point. None of the orders that were searched is one.", "The remaining notes are on the crystal's structure and ground state.", "The ground state's band edges weren't searched for again with spin–orbit coupling, so its gap with that may be too wide."]}}